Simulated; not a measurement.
{"formula": "La2ScPd3Sn4", "space_group": "P-4m2", "property": "orbital make-up of the electronic states", "method": {"name": "r²SCAN, with Löwdin's projections of the states", "program": "our DFT code", "known_error": "In our tests on 61 crystals, our DFT code and VASP agreed within 0.05 eV on a centre and 1 point on a share nine times in ten, but another choice of orbitals often changes a share by 10 to 60% of itself, and typically moves a centre by 0.1 eV, or by 0.3 for an early metal's d and 0.7 for a metal's p."}, "notes": ["Our DFT code projects the states on free atoms' orbitals, made orthogonal by Löwdin's method, and our own script averages over energy, so counts and shares are approximate.", "A shell's centre is the mean energy of the middle 80% of its filled states, over all its element's atoms, and its marks are the means around their 10% and 90% points. Its count includes its share of the bonds, so a formally empty shell has one too.", "Energies are from the Fermi level, and states are counted down to −12 eV, or −17 for La 5d, Sc 3d, Sn 5s and Sn 5p. A shell may have gaps between its marks, so its centre is a mean and needn't be a level. Weight in a distant band can pull a mark far out, and the centre too.", "Densities of states are of both spins, and are converged to about 5%, except beside narrow peaks and in dips. Those at the Fermi level are averaged over about 0.1 eV, so beside a steep edge they take in its tail.", "The rest of the states lies in shells that aren't named, such as most elements' outer s, or in no orbital, as between the atoms. Most metals' empty p shells aren't projected on, so their neighbours' counts and shares take in part of that weight.", "The d shells of La and Sc are wide enough to take in part of the neighbours' states, so their weight in the filled states and at the Fermi level can be too high.", "The f shell of La is empty in the free atom, so its count is mixed in from other states, and its weight in the filled states and at the Fermi level depends much on the projection.", "These states are calculated without spin–orbit coupling, which would split Sn 5p."], "structure": {"cell": {"a": 4.458, "c": 11.941}, "sites": [["La", "2g", 0, 0.5, 0.2612], ["Sc", "1a", 0, 0, 0], ["Pd", "1b", 0.5, 0.5, 0], ["Pd", "2g", 0, 0.5, 0.6285], ["Sn", "1c", 0.5, 0.5, 0.5], ["Sn", "1d", 0, 0, 0.5], ["Sn", "2g", 0, 0.5, 0.8508]], "relaxed_in": "r²SCAN", "starting_structure": "a calculated one from the Alexandria database"}, "values": {"filled_shells": {"La 5d": {"electrons_per_atom": 2.0, "centre_eV": -2.12, "lower_mark_eV": -6.4, "upper_mark_eV": -0.4}, "La 4f": {"electrons_per_atom": 0.2, "centre_eV": -1.42, "lower_mark_eV": -4.3, "upper_mark_eV": -0.2}, "Sc 3d": {"electrons_per_atom": 1.7, "centre_eV": -1.54, "lower_mark_eV": -4.9, "upper_mark_eV": -0.3}, "Pd 4d": {"electrons_per_atom": 9.3, "centre_eV": -3.26, "lower_mark_eV": -4.5, "upper_mark_eV": -1.9}, "Sn 5s": {"electrons_per_atom": 1.4, "centre_eV": -7.52, "lower_mark_eV": -9.5, "upper_mark_eV": -2.8}, "Sn 5p": {"electrons_per_atom": 2.9, "centre_eV": -2.55, "lower_mark_eV": -5.5, "upper_mark_eV": -0.6}}, "states_at_the_fermi_level_per_eV_per_atom": 0.4, "mean_states_per_eV_per_atom_in_ranges_from_the_fermi_level": {"−1.5 to 0 eV": 0.68, "−0.3 to 0 eV": 0.44, "0 to 0.3 eV": 0.45, "0 to 1.5 eV": 0.51}, "shares_at_the_fermi_level_percent": {"Sn 5p": 33, "La 5d": 21, "Pd 4d": 17, "Sc 3d": 16, "Sn 5s": 4, "La 4f": 4, "the rest": 6}, "states_at_the_fermi_level_per_eV_per_atom_of_its_element": {"La 5d": 0.42, "La 4f": 0.075, "Sc 3d": 0.64, "Pd 4d": 0.22, "Sn 5s": 0.041, "Sn 5p": 0.34}}, "ground_state": {"method": "r²SCAN", "program": "our DFT code", "energy_above_hull_meV_per_atom": 49, "magnetic_order": "none"}, "notes_on_the_results": {"notes": ["Within 1.5 eV of the Fermi level the density of states, per eV and atom and averaged over about 0.1 eV, is highest (1.08) at +1.00 eV. It stays above half of that from +0.78 to +1.18 eV. Within 1.5 eV of the Fermi level it is lowest (0.22) at +1.30 eV."]}, "run_times": {"this_property": ["Our DFT code, r²SCAN single point with density of states (10 atoms, 192 k-points, 1,350-point k-mesh for the density of states): 32 s on 16 vCPUs (AMD EPYC)."]}}